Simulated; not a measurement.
{"defect": "interstitial O", "place": "1.8 Å from the electrode's outer plane at interface 2", "stack": "amorphous HfO₂ between Ti₃AlC(001) electrodes", "series": ["Interstitial O, in a stack of amorphous HfO₂ between Ti₃AlC(001) electrodes, by its depth", "Interstitial O at the interface, for amorphous HfO₂ between electrodes, by the electrode", "Interstitials at interface 2, in a stack of amorphous HfO₂ between Ti₃AlC(001) electrodes, by the element"], "model": "The clean cell has 285 atoms and an area of 139 Å², with sides of 11.8 and 11.8 Å. It repeats the electrode and the oxide with no vacuum, so it's a shorted capacitor with two interfaces, whose outer planes of metal are 18.5 Å apart. The electrode is 5 atomic planes of cubic antiperovskite Ti₃AlC(001), ending in its planes of Ti and Al, as a stand-in for TiAlC. It has r²SCAN's lattice. The oxide has its exact formula, with no further oxygen for the electrode. So thin a glass lies partly in layers along the electrodes. The learned potential PET-MAD melted the oxide and cooled it over 19 ps to its bulk's density, with springs that kept the electrode whole and the layers from mixing. r²SCAN took the lowest of 3 such stacks, tried 14 local disturbances on it (none of the last round lowered it by over 0.06 eV), and relaxed its atoms and period. It is one model, and a real interface has many structures. A barrier comes from a straight line through the oxide's inner potentials, extended towards the metal, though in a glass they can bend. ", "method": "Plane-wave PAW DFT, with waves that fade out about a cutoff of 510 eV and end at 561, a shifted 2×2×1 k-mesh and 0.2 eV of Gaussian smearing, extrapolated to none. The meta-GGA r²SCAN relaxed all the atoms. The screened hybrid HSE06, the meta-GGA LAK and the GGA PBEsol are single points on its structures. Each functional's last run had a search for lower electronic states, and a free spin unless a note says otherwise. A hybrid gives the oxide the widest gap of these, and is the least suited to the metal. The learned potential PET-MAD tried it in 14 voids of this region, and relaxed 29 more starts around the best. r²SCAN relaxed 5 of the resulting forms. Before r²SCAN's lowest form was chosen, another learned potential relaxed 64 distortions of the best so far, and r²SCAN relaxed 2 of the new forms that it gave. The lattice is the clean stack's. Every formation energy includes r²SCAN's step to a 4×4×1 mesh, which is +0.00 eV. The oxide's band edges are its bulk's in the same functional, lined up by the potential at its inner atoms. A glass's lie in the tails of its bands. The cell is neutral, so any charge on the defect comes from the electrodes, whose Fermi level sets it. Every value is for this cell's 7.2 × 10¹³ defects per cm², with no correction to a lone defect. Inside the oxide that density favours smaller charges, lowers a positive defect's levels and raises a negative one's. No value has vibrations or temperature.", "known_errors": "Against 10 measured barriers for electrons, in stacks with stoichiometric interfaces, HSE06 was 1.34 eV off on average (42% of their size), mostly too low. That failed our check, as it did no better between like cases than predicting no change. Against 8 measured barriers for electrons, in stacks with oxidised interfaces, HSE06 was 0.80 eV off on average (25% of their size), mostly too low. That failed our check, as it did no better between like cases than predicting no change. A defect's shift of the barrier had the measured sign in 9 of 9 cases in HSE06, as a median over sites, though 7 of those medians were under 0.1 eV. No formation energy or size of a shift was checked. Where this model's barriers differ from a real gate's, a defect inside the oxide can take another charge there, and its energy differs by about its charge times that. In r²SCAN, doubling the cell's area (at one k-point) lowered the formation energies of charged defects inside the oxide by 0.07 to 0.21 eV in HfO₂ (four cases, averaging 3.5% of their mean size) and by 0.4 to 0.5 eV in SiO₂ (three, 23%). It moved two in amorphous Al₂O₃ by −0.1 and +0.7 eV, the second of which had rebuilt the small cell's glass, and two at an interface by up to 0.06 eV. A harder search, from other random starts, agreed within 0.02 eV in 22 of 23 sampled cases, and lowered one O vacancy in a glass by 1.4 eV (23%). Both used only PET-MAD. Further starts from another learned potential lowered 5 of 50 cases by over 0.1 eV, by a median of 0.4 eV (19%) and up to 4.8, and the method says whether this case had those. No search annealed, so a lower form can still be missed, above all in a glass.", "notes": ["In r²SCAN and PBEsol the oxide's inner atoms hold a little charge at the Fermi level, in the tails of the electrode's states or in states of their own.", "With a free spin HSE06 makes a false magnet of this electrode (0.10 μB on its average atom), so its values here have no spin."], "conventions": "A formation energy exchanges atoms with O₂ molecules. Edges and peaks count from the Fermi level, and the near atoms' places from the defect, with z rising through the oxide from interface 1 to 2. The barrier runs from the Fermi level to the oxide's conduction edge. The bands' shift fades towards a far electrode because the two are shorted. The barrier's shift follows that of the bands back to the nearer interface, and a positive one raises the electrode's effective work function. A peak is one in the density of Kohn–Sham states on the oxide's atoms near the defect, between −5 and +2.8 eV, and isn't a charge transition level. An orbital of both spins that lay wholly on those atoms would count as two states.", "formation_energy_eV": {"HSE06": -5.28, "LAK": -5.45, "r²SCAN": -5.48, "PBEsol": -5.17}, "electron_barrier_of_the_clean_interface_eV": {"HSE06": 0.87, "LAK": 0.63, "r²SCAN": 0.61, "PBEsol": 0.49}, "shift_of_that_barrier_eV": {"HSE06": 0.1, "LAK": 0.1, "r²SCAN": 0.1, "PBEsol": 0.09}, "agreement_of_the_functionals": {"formation_energy": "the same sign in all, with a spread of 0.31 eV, or 6% of its mean size", "shift_of_the_barrier": "the same sign in all, with a spread of 0.01 eV, or 10% of its mean size"}, "relaxed_structure": {"r²SCAN": {"bonds_angstrom": {"O286": {"Al5": 1.82, "Hf246": 2.0, "Hf273": 2.13}}, "new_bonds_between_host_atoms_angstrom": {"Hf120–O157": 2.08}, "broken_bonds_angstrom": {"O157–Hf273": 3.34}, "largest_move_of_a_host_atom_angstrom": {"within 5 Å": 1.22, "beyond": 0.12}, "near_atoms_angstrom": {"O286": [0.0, 0.0, 0.0], "Al5": [0.03, 0.16, 1.82], "Hf246": [-1.12, 1.41, -0.88], "Hf273": [1.68, -1.18, -0.55], "O157": [0.37, 1.34, -2.31], "O134": [2.63, 0.54, -0.23], "O217": [-2.72, 0.29, -0.21], "O166": [0.44, -2.78, -0.18], "O144": [-0.33, 3.22, -0.27], "O194": [1.69, -1.33, -2.57], "Ti8": [-0.14, -2.98, 1.71], "O103": [-1.13, -1.9, -2.65], "Ti6": [-3.02, -0.15, 1.71], "O146": [-2.02, 0.87, -2.81], "Ti1": [3.15, 0.6, 1.74], "Hf210": [-0.04, -0.28, -3.65], "Ti4": [-0.07, 3.31, 1.78]}}}, "other_minima_without_the_electronic_search": {"r²SCAN": [{"eV_higher": 0.47, "bonded_to": "two Hf, one Al and one Ti", "spin_in_the_oxide_muB": 0.1}, {"eV_higher": 0.81, "bonded_to": "three Ti and one Al"}, {"eV_higher": 0.95, "bonded_to": "two Hf and one Al", "spin_in_the_oxide_muB": 0.1}, {"eV_higher": 0.99, "bonded_to": "three Ti, one Al and one Hf"}]}, "electrons": {"HSE06": {"oxide_edges_nearest_the_defect_in_the_clean_stack_eV": {"valence": -4.69, "conduction": 0.87}, "those_edges_as_the_layer_of_defects_shifts_them_eV": {"valence": -4.66, "conduction": 0.89}, "peaks_that_it_adds_in_that_gap": "none found", "bader_electrons_gained_by_the_electrode": -0.95, "bader_charges": {"O286": -1.55, "Al5": -0.3, "Hf246": 2.67, "Hf273": 2.62}, "their_changes_from_the_clean_stack": {"Al5": 0.92, "Hf246": 0.3, "Hf273": 0.05}, "shift_of_the_oxide's_bands_eV_by_distance_from_that_interface": {"4 Å": 0.04, "7 Å": 0.08, "10 Å": 0.07, "12 Å": 0.05, "15 Å": 0.04}}, "LAK": {"oxide_edges_nearest_the_defect_in_the_clean_stack_eV": {"valence": -3.95, "conduction": 0.63}, "those_edges_as_the_layer_of_defects_shifts_them_eV": {"valence": -3.92, "conduction": 0.66}, "peaks_that_it_adds_in_that_gap": "none found", "bader_electrons_gained_by_the_electrode": -0.95, "bader_charges": {"O286": -1.54, "Al5": -0.58, "Hf246": 2.69, "Hf273": 2.64}, "their_changes_from_the_clean_stack": {"Al5": 0.91, "Hf246": 0.29, "Hf273": 0.04}, "spin_on_the_near_atoms_muB": 0.13, "shift_of_the_oxide's_bands_eV_by_distance_from_that_interface": {"4 Å": 0.04, "7 Å": 0.08, "10 Å": 0.07, "12 Å": 0.05, "15 Å": 0.03}}, "r²SCAN": {"oxide_edges_nearest_the_defect_in_the_clean_stack_eV": {"valence": -3.84, "conduction": 0.61}, "those_edges_as_the_layer_of_defects_shifts_them_eV": {"valence": -3.81, "conduction": 0.64}, "peaks_that_it_adds_in_that_gap": "none found", "bader_electrons_gained_by_the_electrode": -0.91, "bader_charges": {"O286": -1.53, "Al5": -0.36, "Hf246": 2.63, "Hf273": 2.58}, "their_changes_from_the_clean_stack": {"Al5": 0.91, "Hf246": 0.31, "Hf273": 0.05}, "spin_on_the_near_atoms_muB": 0.07, "shift_of_the_oxide's_bands_eV_by_distance_from_that_interface": {"4 Å": 0.04, "7 Å": 0.08, "10 Å": 0.07, "12 Å": 0.05, "15 Å": 0.03}}, "PBEsol": {"oxide_edges_nearest_the_defect_in_the_clean_stack_eV": {"valence": -3.4, "conduction": 0.49}, "those_edges_as_the_layer_of_defects_shifts_them_eV": {"valence": -3.37, "conduction": 0.52}, "peaks_that_it_adds_in_that_gap": "none found", "bader_electrons_gained_by_the_electrode": -0.88, "bader_charges": {"O286": -1.49, "Al5": -0.14, "Hf246": 2.5, "Hf273": 2.46}, "their_changes_from_the_clean_stack": {"Al5": 0.86, "Hf246": 0.3, "Hf273": 0.06}, "spin_on_the_near_atoms_muB": 0.0, "shift_of_the_oxide's_bands_eV_by_distance_from_that_interface": {"4 Å": 0.03, "7 Å": 0.07, "10 Å": 0.06, "12 Å": 0.05, "15 Å": 0.03}}}, "run_times": ["survey of an interstitial's places with the learned potential PET-MAD (286 atoms): 174 s on 16 vCPUs (Intel Xeon).", "search of the defect's forms with the learned potential PET-MAD (286 atoms): 437 s on 16 vCPUs (Intel Xeon).", "relaxation with r²SCAN (285 atoms): 162 s on 16 vCPUs (AMD EPYC).", "single point with r²SCAN, 3 runs (285 to 286 atoms): 2,310 to 3,974 s each on 32 vCPUs (AMD EPYC).", "relaxation with r²SCAN, 8 runs (285 to 286 atoms): 1,094 to 2,914 s each on 32 vCPUs (AMD EPYC, Intel Xeon).", "relaxations with a learned potential, and not DFT (286 atoms): 13 s on one shared H100.", "single point with r²SCAN, 2 runs (285 to 286 atoms): 148 to 259 s each on one H200.", "single point with HSE06, 3 runs (285 to 286 atoms): 104 to 978 s each on one H200.", "single point with LAK, 2 runs (285 to 286 atoms): 3,159 to 3,416 s each on 32 vCPUs (AMD EPYC).", "single point with PBEsol, 2 runs (285 to 286 atoms): 705 to 959 s each on 32 vCPUs (AMD EPYC, Intel Xeon)."]}